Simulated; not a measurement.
{"formula": "SrSnAs", "space_group": "P4/nmm", "property": "Bader charges", "method": {"name": "r²SCAN+rVV10, with Bader's analysis of the density", "program": "our DFT code", "known_error": "In our tests on over 100 crystals, our DFT code's and VASP's mean charges of an element differed by 0.01 e in the median, and by about 0.3 e at most, in perchlorates, where our DFT code's match a calculation with all the electrons."}, "notes": ["A Bader charge is not an oxidation state: in a salt it's usually smaller, and in an alloy it also counts how the atoms share the space.", "Our own script averages the atoms' charges, and gives any maximum of the density on a bond between two like atoms of a non-metal or metalloid to those atoms.", "Electrons between the atoms, as in an electride, count as an atom's unless the density has a maximum there.", "The values leave out spin–orbit coupling."], "structure": {"origin_choice": 2, "cell": {"a": 4.428, "c": 9.109}, "sites": [["Sr", "2c", 0.25, 0.25, 0.1707], ["Sn", "2c", 0.25, 0.25, 0.5484], ["As", "2c", 0.25, 0.25, 0.8283]], "relaxed_in": "r²SCAN+rVV10", "starting_structure": "a calculated one, made by putting other elements into a structure from the Materials Project or the Crystallography Open Database and relaxing it with the learned potential PET-OMat"}, "values": {"mean_charges_e": {"Sr": 1.43, "Sn": 0.02, "As": -1.46}, "mean_basin_volumes_Å3": {"Sr": 19.8, "Sn": 31.5, "As": 38.0}}, "ground_state": {"method": "r²SCAN+rVV10", "program": "our DFT code", "energy_above_hull_meV_per_atom": 0, "magnetic_order": "none"}, "run_times": {"this_property": ["Our DFT code, r²SCAN+rVV10 single point with Bader charges (6 atoms, 486 k-points): 19 s on 4 vCPUs (AMD EPYC)."]}}